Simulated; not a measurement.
{"material": "amorphous SiO₂/largely crystalline HfO₂ with an oxide layer of 50% Eu and 50% Lu, at 10.9×10¹⁴ cations/cm²", "family": "thinner and thicker dipole layers between amorphous silica and largely crystalline hafnia", "design": {"dopant": "Eu", "codopant": "Lu", "share": 50, "cations": 12}, "added_cations_1e14_per_cm2": {"Eu": 5.44, "Lu": 5.44}, "method": "Learned potentials made this structure. NEP89 quenched the two films, and PET-MAD relaxed them, and then, with every mass set to 25 u, melted the middle of the stack at 5000 K, held it at 3200 K for 4.5 ps, cooled it to 1400 K in 9 ps and then to 100 K, and relaxed it. r²SCAN in VASP at 420 eV (PAW, Γ point, dipole correction) then relaxed it for up to 12 steps, towards 0.12 eV/Å. Atoms tagged 0 stayed where the potentials put them, and those tagged 2 moved as one body. A threshold shift is the vacuum step of a blank, which is the same stack with a layer of HfO₂, less this stack's. The learned potential is poor for open 4f shells, so it melted Y in place of Eu, and only the DFT relaxation tells the two apart. There Eu is trivalent, with its 4f electrons held in the core, so their levels are left out of the gap. Our DFT code has no PAW file of Eu, Gd or Yb with 4f in the core, so VASP calculated these cells. The undoped ones are our DFT code's. The blank's layer has as many cations as this one. What HSE06 adds to the blank is taken from a blank with eight. No cell was tested for whether bonds still join the silica to the hafnia.", "check_against_measurements": "At this dose the method failed its check. With La, Al and Y, mean shifts from the blank were 0.37 V off, where predicting no shift gives 0.29, though the three came out in the measured order. From the stack with no layer, which wasn't the check's zero, they were 0.20 V off. The measured values were interpolated or scaled from other doses, and the other elements and quantities are unchecked at this one. No measured shift was compared for Eu. No measured shift was compared for Lu.", "limits": "There is no silicon channel, gate metal or fixed charge, and the layer was put at the interface by hand. The potentials have no explicit long-range electrostatics. PET-MAD's energies favour large dipoles more than r²SCAN's do, so it probably exaggerates differences between layers. The slab's free faces can set its gap. The melt's height is fixed by an assumed volume for each oxide, which the added thickness mostly repeats.", "note": "This is one small glass. Its step scatters from glass to glass by 0.6 to 1.2 V, depending on the layer, so only the mean of many is a prediction. A state's shares are of its weight inside VASP's PAW spheres, and another division would give other shares.", "zero_of_the_shifts": "The blank only adds HfO₂ to HfO₂, which should shift nothing, yet its vacuum step lies 0.41 ± 0.05 V from that of the stack with no layer, for an unknown cause. So the zero of these shifts is unsure by about that much, and those from the blank were mostly more negative than the measured ones.", "threshold_shift_of_all_cells_V": {"mean": -0.545, "standard_error": 0.083, "cells": 128, "mean_from_the_stack_with_no_layer": -0.135}, "r2SCAN": {"vacuum_step_hafnia_less_silica_eV": -0.971, "slab_gap_eV": 4.164, "highest_filled_state_shares": {"Si": 0.0, "O": 0.89, "Hf": 0.1, "Eu": 0.01, "Lu": 0.0}, "lowest_empty_state_shares": {"Si": 0.05, "O": 0.31, "Hf": 0.1, "Eu": 0.23, "Lu": 0.32}, "threshold_shift_V": -1.279, "largest_force_left_eV_per_angstrom": 0.49, "dopants": {"Eu": {"effective_coordination_number": 5.28, "oxygen_bond_angstrom": 2.304, "share_of_its_oxygens_on_Si": 0.4, "share_of_its_oxygens_on_Hf": 0.56}, "Lu": {"effective_coordination_number": 4.79, "oxygen_bond_angstrom": 2.163, "share_of_its_oxygens_on_Si": 0.6, "share_of_its_oxygens_on_Hf": 0.32}}, "Si_O_Si_bridges": 40, "oxygens_on_one_Si": 16, "O_O_bonds": 0}, "structure_from_the_learned_potentials": {"cell_angstrom": [10.5, 10.5, 31.0], "elements": "Si O O O O Si Si O O O Si O Si O O Si Si O Si Si O O O O O O O Si O O Si O O O O O O O Si O Si Si O O Si O Si O O O O Si O O O O Si O O O Si O O Si O O Si O O Si Si Si O Hf Hf O O O O O O O O Hf O Hf O O O O O Hf O Hf O Hf O O O O O Hf Hf O O Hf Hf O O O O O Hf Hf O O O O Hf Hf O O O O Hf Hf O O O O Hf Hf O O Hf Hf O Hf Hf O O O Hf O O O O Eu O O O Lu Eu Lu O O O O Lu O O Lu Lu O Eu Eu O O Eu O O Eu Lu O", "tags": "000001011011011100101010101100101100001101100101011011011110000110100100221222121111112221212121122121112212111222111122122112111222222112212211111111111111111111111111111111", "positions_angstrom": [[2.89, 8.423, 6.017], [7.888, 6.806, 6.365], [8.286, 2.009, 7.344], [9.665, 8.575, 5.869], [4.387, 8.602, 5.442], [8.859, 2.945, 11.716], [6.776, 9.222, 8.899], [4.323, 3.879, 9.646], [10.03, 3.676, 12.596], [8.072, 8.752, 8.035], [10.107, 5.351, 12.664], [5.436, 8.941, 14.263], [1.938, 3.24, 7.084], [7.647, 0.049, 9.566], [6.121, 8.295, 10.015], [8.698, 5.404, 10.125], [1.843, 8.073, 8.558], [3.144, 2.26, 6.604], [0.873, 9.356, 11.139], [1.388, 6.0, 6.559], [5.794, 2.153, 10.919], [4.971, 0.527, 5.852], [9.002, 5.932, 13.625], [1.742, 9.541, 5.66], [9.914, 5.914, 11.12], [8.966, 5.626, 8.554], [1.909, 8.37, 10.16], [6.619, 7.372, 11.264], [0.643, 9.047, 8.017], [0.4, 2.81, 6.78], [9.228, 0.462, 9.918], [2.182, 4.626, 6.321], [3.68, 0.491, 12.388], [8.658, 3.801, 10.367], [7.006, 9.18, 5.607], [5.868, 2.868, 6.296], [1.496, 6.551, 8.09], [10.315, 5.756, 6.261], [9.599, 9.056, 15.923], [7.281, 6.039, 10.613], [8.16, 8.385, 6.44], [6.177, 2.125, 12.512], [5.115, 2.662, 13.658], [10.125, 0.452, 6.389], [8.85, 5.644, 6.93], [1.824, 1.943, 13.492], [0.329, 9.528, 6.479], [1.362, 0.379, 11.34], [4.987, 1.571, 8.356], [9.138, 1.422, 11.253], [10.284, 10.197, 16.836], [9.874, 1.693, 7.361], [9.942, 9.577, 10.406], [2.562, 2.676, 11.095], [2.157, 7.042, 5.582], [6.478, 0.642, 13.11], [2.405, 1.404, 12.045], [2.418, 5.302, 10.689], [0.979, 8.479, 12.457], [5.635, 9.435, 7.772], [4.702, 1.822, 6.763], [6.578, 3.609, 8.658], [3.113, 8.473, 7.634], [4.966, 7.427, 13.813], [0.072, 7.77, 15.822], [1.97, 3.516, 8.669], [2.755, 3.9, 10.039], [10.328, 1.296, 8.846], [8.047, 4.34, 6.466], [5.435, 2.75, 9.441], [7.188, 3.207, 7.188], [5.518, 9.542, 6.158], [3.512, 2.102, 23.731], [0.011, 0.632, 25.124], [3.44, 9.888, 21.382], [7.007, 2.102, 23.735], [5.256, 4.589, 25.5], [5.262, 7.03, 25.551], [3.266, 9.018, 19.516], [5.263, 9.839, 25.497], [4.002, 1.031, 20.406], [5.745, 6.399, 14.748], [8.686, 3.314, 21.932], [3.796, 4.699, 21.461], [7.5, 4.444, 15.833], [0.114, 9.856, 21.19], [0.008, 4.63, 23.543], [0.006, 7.353, 23.738], [0.016, 9.881, 23.539], [8.562, 5.952, 21.523], [1.764, 9.836, 25.494], [3.264, 9.98, 17.594], [3.508, 4.63, 23.545], [1.891, 7.509, 19.771], [0.009, 2.104, 23.737], [6.996, 9.443, 21.026], [0.412, 8.843, 19.572], [3.509, 7.351, 23.741], [8.757, 4.589, 25.499], [8.815, 9.02, 21.774], [7.014, 7.349, 23.732], [7.255, 4.347, 17.804], [8.503, 2.296, 20.152], [1.82, 8.513, 21.785], [1.763, 1.778, 25.547], [3.512, 0.632, 25.122], [0.274, 5.066, 18.296], [8.755, 7.034, 25.558], [1.813, 6.43, 17.952], [5.314, 3.438, 21.976], [6.783, 8.604, 19.32], [3.515, 9.876, 23.54], [7.01, 5.883, 25.128], [8.758, 3.219, 24.026], [5.34, 6.004, 21.561], [5.385, 3.349, 17.308], [8.843, 5.611, 17.877], [0.503, 6.066, 20.152], [7.008, 0.634, 25.126], [8.759, 8.469, 24.023], [3.261, 6.012, 20.049], [1.757, 4.586, 25.499], [8.763, 9.842, 25.491], [5.218, 8.988, 21.852], [10.158, 4.856, 21.471], [1.759, 8.467, 24.023], [7.037, 0.861, 20.394], [1.828, 3.617, 21.673], [8.378, 2.449, 18.102], [5.257, 1.782, 25.553], [5.258, 3.221, 24.026], [5.262, 8.467, 24.024], [1.753, 7.028, 25.553], [7.01, 9.879, 23.542], [0.004, 5.882, 25.129], [6.881, 4.883, 21.528], [1.116, 5.562, 13.304], [1.76, 3.22, 24.023], [3.506, 5.881, 25.13], [1.743, 0.646, 21.435], [8.757, 1.782, 25.553], [7.01, 4.627, 23.544], [2.25, 2.164, 20.098], [6.887, 3.722, 19.805], [9.59, 9.866, 14.467], [3.857, 3.44, 19.737], [3.734, 8.096, 16.923], [6.012, 8.053, 17.445], [1.501, 3.466, 18.451], [0.352, 5.089, 16.133], [0.521, 2.218, 15.844], [0.92, 0.505, 14.813], [5.467, 1.86, 19.046], [2.319, 6.867, 12.02], [8.06, 8.432, 16.033], [3.349, 7.276, 13.879], [10.022, 0.997, 20.048], [7.536, 3.008, 12.649], [1.45, 3.794, 14.799], [5.83, 5.903, 17.822], [3.182, 4.772, 15.757], [8.962, 6.076, 15.682], [4.485, 0.412, 14.221], [9.883, 3.816, 19.774], [3.746, 4.935, 18.111], [2.122, 6.883, 15.788], [2.044, 0.924, 18.437], [5.083, 0.092, 17.627], [5.425, 4.289, 15.191], [2.827, 10.48, 15.606], [5.255, 7.127, 12.182], [7.599, 9.413, 13.719], [0.016, 1.579, 17.802], [7.686, 8.154, 12.131]]}, "structure_after_r2SCAN": {"cell_angstrom": [10.5, 10.5, 31.0], "elements": "Si O O O O Si Si O O O Si O Si O O Si Si O Si Si O O O O O O O Si O O Si O O O O O O O Si O Si Si O O Si O Si O O O O Si O O O O Si O O O Si O O Si O O Si O O Si Si Si O Hf Hf O O O O O O O O Hf O Hf O O O O O Hf O Hf O Hf O O O O O Hf Hf O O Hf Hf O O O O O Hf Hf O O O O Hf Hf O O O O Hf Hf O O O O Hf Hf O O Hf Hf O Hf Hf O O O Hf O O O O Eu O O O Lu Eu Lu O O O O Lu O O Lu Lu O Eu Eu O O Eu O O Eu Lu O", "tags": "000001011011011100101010101100101100001101100101011011011110000110100100221222121111112221212121122121112212111222111122122112111222222112212211111111111111111111111111111111", "positions_angstrom": [[2.89, 8.423, 6.017], [7.888, 6.806, 6.365], [8.286, 2.009, 7.344], [9.665, 8.575, 5.869], [4.387, 8.602, 5.442], [8.867, 2.891, 11.733], [6.776, 9.222, 8.899], [4.34, 3.93, 9.576], [10.0, 3.649, 12.665], [8.072, 8.752, 8.035], [10.037, 5.336, 12.666], [5.371, 8.869, 14.167], [1.938, 3.24, 7.084], [7.65, 0.039, 9.576], [6.133, 8.202, 9.942], [8.739, 5.334, 10.107], [1.843, 8.073, 8.558], [3.144, 2.26, 6.604], [0.935, 9.455, 11.067], [1.388, 6.0, 6.559], [5.773, 2.124, 10.858], [4.971, 0.527, 5.852], [8.886, 5.943, 13.547], [1.742, 9.541, 5.66], [9.957, 5.868, 11.103], [8.966, 5.626, 8.554], [1.88, 8.336, 10.159], [6.731, 7.306, 11.172], [0.643, 9.047, 8.017], [0.4, 2.81, 6.78], [9.237, 0.451, 9.916], [2.182, 4.626, 6.321], [3.697, 0.396, 12.277], [8.754, 3.732, 10.359], [7.006, 9.18, 5.607], [5.868, 2.868, 6.296], [1.496, 6.551, 8.09], [10.315, 5.756, 6.261], [9.576, 8.875, 15.833], [7.309, 5.913, 10.582], [8.16, 8.385, 6.44], [6.16, 2.027, 12.432], [5.049, 2.512, 13.538], [10.125, 0.452, 6.389], [8.85, 5.644, 6.93], [1.781, 1.782, 13.332], [0.329, 9.528, 6.479], [1.49, 0.459, 10.977], [4.987, 1.571, 8.356], [9.181, 1.372, 11.286], [10.32, 9.973, 16.737], [9.874, 1.693, 7.361], [9.968, 9.572, 10.394], [2.682, 2.741, 11.103], [2.157, 7.042, 5.582], [6.469, 0.542, 12.996], [2.475, 1.37, 11.9], [2.438, 5.343, 10.655], [1.105, 8.768, 12.503], [5.635, 9.435, 7.772], [4.702, 1.822, 6.763], [6.578, 3.609, 8.658], [3.113, 8.473, 7.634], [4.97, 7.338, 13.735], [-0.001, 7.56, 15.681], [1.97, 3.516, 8.669], [2.788, 3.939, 10.01], [10.328, 1.296, 8.846], [8.047, 4.34, 6.466], [5.423, 2.763, 9.416], [7.188, 3.207, 7.188], [5.518, 9.542, 6.158], [3.528, 1.843, 23.487], [0.027, 0.373, 24.88], [3.447, 9.603, 21.151], [7.023, 1.843, 23.491], [5.272, 4.33, 25.257], [5.278, 6.772, 25.308], [3.242, 8.752, 19.276], [5.279, 9.58, 25.253], [3.992, 0.744, 20.192], [5.703, 6.393, 14.803], [8.705, 3.036, 21.7], [3.808, 4.418, 21.238], [7.516, 4.261, 15.657], [0.119, 9.613, 20.962], [0.024, 4.371, 23.3], [0.022, 7.094, 23.494], [0.032, 9.622, 23.296], [8.561, 5.668, 21.303], [1.78, 9.577, 25.251], [3.261, 9.716, 17.374], [3.524, 4.372, 23.301], [1.86, 7.256, 19.566], [0.025, 1.846, 23.494], [7.013, 9.188, 20.833], [0.39, 8.582, 19.366], [3.525, 7.092, 23.497], [8.773, 4.33, 25.255], [8.835, 8.767, 21.551], [7.029, 7.09, 23.488], [7.246, 4.086, 17.609], [8.537, 2.037, 19.917], [1.824, 8.249, 21.556], [1.779, 1.519, 25.303], [3.528, 0.373, 24.878], [0.22, 4.837, 18.113], [8.771, 6.775, 25.314], [1.751, 6.192, 17.756], [5.333, 3.166, 21.742], [6.776, 8.373, 19.13], [3.531, 9.617, 23.296], [7.026, 5.624, 24.884], [8.774, 2.96, 23.782], [5.354, 5.709, 21.267], [5.412, 3.082, 17.064], [8.776, 5.418, 17.741], [0.478, 5.82, 19.952], [7.024, 0.375, 24.882], [8.775, 8.21, 23.779], [3.189, 5.74, 19.883], [1.773, 4.327, 25.256], [8.779, 9.583, 25.247], [5.224, 8.723, 21.623], [10.154, 4.593, 21.249], [1.774, 8.208, 23.779], [7.116, 0.586, 20.177], [1.841, 3.326, 21.456], [8.424, 2.204, 17.87], [5.273, 1.524, 25.31], [5.274, 2.962, 23.782], [5.278, 8.208, 23.78], [1.769, 6.769, 25.309], [7.026, 9.62, 23.299], [0.02, 5.623, 24.885], [6.893, 4.596, 21.296], [1.038, 5.595, 13.284], [1.776, 2.961, 23.78], [3.522, 5.622, 24.887], [1.762, 0.363, 21.208], [8.773, 1.523, 25.309], [7.026, 4.368, 23.3], [2.248, 1.878, 19.896], [6.918, 3.438, 19.579], [9.561, 9.707, 14.394], [3.847, 3.157, 19.535], [3.672, 7.854, 16.687], [5.994, 7.804, 17.198], [1.47, 3.244, 18.228], [0.222, 4.868, 15.96], [0.451, 1.945, 15.592], [0.934, 0.239, 14.56], [5.497, 1.551, 18.822], [2.141, 6.876, 11.956], [8.042, 8.255, 15.944], [3.365, 7.127, 13.641], [10.086, 0.78, 19.82], [7.5, 2.946, 12.599], [1.292, 3.572, 14.654], [5.787, 5.601, 17.637], [3.066, 4.523, 15.522], [8.871, 5.943, 15.612], [4.469, 0.311, 14.13], [9.871, 3.582, 19.551], [3.664, 4.669, 17.903], [2.045, 6.66, 15.552], [2.066, 0.698, 18.197], [5.078, -0.191, 17.33], [5.394, 4.169, 15.022], [2.799, 10.27, 15.407], [5.48, 7.024, 12.189], [7.594, 9.267, 13.579], [0.054, 1.384, 17.573], [7.89, 8.143, 11.859]]}, "run_times": ["melt and quench of 2 cells with the learned potential PET-MAD, 64 runs (174 atoms): 2,977 to 5,186 s each on 4 vCPUs (AMD EPYC, Intel Xeon).", "r²SCAN relaxation in VASP, 128 runs (174 atoms): 2,202 to 7,858 s each on 16 vCPUs (AMD EPYC, Intel Xeon).", "HSE06 single point in VASP, 4 runs (174 atoms): 1,638 to 2,605 s each on 16 vCPUs (AMD EPYC, Intel Xeon)."]}